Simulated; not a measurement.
{"formula": "CsMnI3", "space_group": "P6_3/mmc", "property": "altermagnetism and spin splitting", "method": {"name": "r²SCAN+U+rVV10 (U = 1.7 eV on Mn)", "program": "dft", "known_error": "Its classing of a given order agreed with a second analysis for all 137 antiferromagnets in our tests, so it is as sure as the calculated order and structure."}, "notes": ["These values belong to the calculated collinear order, which may well not be the real one, and another order would have others.", "The values leave out spin–orbit coupling.", "The remaining notes are on the crystal's structure and ground state.", "In our tests on five chlorides and bromides, the gap in r²SCAN with a U was up to 1.5 eV too narrow.", "With spin–orbit coupling a gap in r²SCAN+U+rVV10 is usually too narrow, so it needn't be nearer the real one than the gap without.", "r²SCAN+U+rVV10 can choose the wrong magnetic order, or give one to a crystal that really has none."], "caution": "Some of these results are doubtful; see the notes after them.", "values": {"is_altermagnet": false, "largest_spin_moment_within_a_sphere_μB": 4.6, "best_other_order_less_best_altermagnet_meV_per_magnetic_atom": -0.5}, "measured": ["Measured: ordered moment 3.7 μB (powder, for Mn, neutron diffraction).", "Measured: ordered moment 3.7 μB (for Mn, at a low temperature, by neutron scattering)."], "structure": {"cell": {"a": 8.157, "c": 6.883}, "sites": [["Cs", "2c", "1/3", "2/3", 0.25], ["Mn", "2a", 0, 0, 0], ["I", "6h", 0.8341, 0.6682, 0.25]], "relaxed_in": "r²SCAN+U+rVV10 (U = 1.7 eV on Mn)", "starting_structure": "a measured one from the Crystallography Open Database"}, "ground_state": {"method": "r²SCAN+U+rVV10", "program": "dft", "energy_above_hull_meV_per_atom": 0, "magnetic_order": "antiferromagnetic"}, "notes_on_the_results": {"notes": ["In the calculated order, spins are opposed in all of the Mn–Mn pairs at 3.44 Å. The real crystal's pattern can be another.", "It isn't an altermagnet, since a translation takes one spin's atoms to the other's, which makes the two spins' bands the same at every k-point. Of the orders that were searched, the best altermagnet lies within 0.5 meV per Mn of it, which is too close to rank. That compares the best order of each sort on the structure and k-points of the search's rougher runs, and so leaves out what each gains by relaxing. The two oppose about the same shares of the near pairs of spins, so a list of orders by those shares may show them as one.", "The remaining notes are on the crystal's structure and ground state.", "The ground state's band edges weren't searched for again with spin–orbit coupling, so its gap with that may be too wide."]}}